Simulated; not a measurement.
{"formula": "ZnSnP2", "space_group": "I-42d", "property": "refractive index and optical absorption", "method": {"name": "r²SCAN by independent particles, moved to HSE06's gap, without excitons, local fields, phonons or spin–orbit coupling", "program": "dft", "known_error": "In our tests on 54 crystals with direct gaps over 1.2 eV, it missed the refractive index measured below the gap by 3% on average, while Abbe numbers were about a quarter too high, and absorption near the edge was often only half the measured."}, "notes": ["The onsets share the error of HSE06's gap. In our tests on 150 semiconductors to which it gave 1 to 4 eV, HSE06 missed the measured gap by 0.3 eV on average, and was up to about 1 eV too narrow in ionic ones.", "The remaining notes are on the crystal's structure and ground state.", "The gap in r²SCAN is typically 20 to 30% too narrow, by our tests."], "caution": "Some of these results are doubtful; see the notes after them.", "structure": {"cell": {"a": 5.651, "c": 11.324}, "sites": [["Zn", "4a", 0, 0, 0], ["Sn", "4b", 0, 0, 0.5], ["P", "8d", 0.2283, 0.25, 0.125]], "relaxed_in": "r²SCAN", "starting_structure": "a calculated one from the Materials Project"}, "values": {"refractive_index_at_long_wavelengths": 3.14, "electronic_permittivity": 9.88, "refractive_index_at_589_nm": 3.66, "refractive_index_at_589_nm_by_polarisation": {"across c": 3.67, "along c": 3.65}, "birefringence_at_long_wavelengths": 0.022, "birefringence_at_589_nm": 0.026, "abbe_number": null, "onset_of_direct_absorption_at_1_per_μm_eV": 1.72, "onset_above_band_gap_eV": 0.04, "onset_of_direct_absorption_at_10_per_μm_eV": 2.57, "direct_absorption_at_589_nm_per_μm": 3.9, "efficiency_of_an_ideal_solar_cell_0.5_μm_thick_by_direct_absorption_percent": 27.1}, "measured": ["Measured: electronic permittivity 8.08 (chalcopyrite, 300 K)."], "ground_state": {"method": "r²SCAN", "program": "dft", "energy_above_hull_meV_per_atom": 0, "magnetic_order": "none"}, "notes_on_the_results": {"notes": ["Every transition is moved up by 0.43 eV, which makes the least direct gap 1.68 eV, as in HSE06. That is also its band gap.", "The transition across r²SCAN's least direct gap, at Γ, is allowed: its Kane energy 2|p|²/m is 13 eV, as a mean over polarisations (13 across c and 12 along c). That is summed over the 3 transitions within about 0.03 eV of the lowest.", "The polarisations' onsets lie close together: their spread, from where one reaches 1 per μm to where all do, is 0.01 eV.", "Up to 9 eV, the mean ε₂, smoothed, has peaks of 11 at 3.0 eV and 19 at 5.0 eV.", "Light of 589 nm lies above the direct gap, so the index there is the real part of a complex one, which we haven't tested and which can change fast with the wavelength. The mean index rises by 0.4467 from 656 to 486 nm, for an Abbe number of 6.0, which doesn't count, since the crystal absorbs at or near those wavelengths.", "Sunlight (AM1.5G) offers 23.1 mA/cm² above the band gap of 1.68 eV, of which a film 500 nm thick on a mirror, with no reflection at its front, absorbs 21.3. With only the radiative loss of a perfect absorber with that gap, a film's efficiency would be 27.1%."]}, "run_times": {"this_property": ["HSE06 single point with band energies (8 atoms, 75 k-points, bands at 2 k-points): 34 s on 16 vCPUs (AMD EPYC).", "r²SCAN single point with independent-particle optics, 2 runs (8 atoms, 5×5×5 k-mesh): 14 s (1 k-point for the optics, 13 empty bands) and 71 s (35 empty bands) on 4 vCPUs.", "Together these used 15 vCPU-minutes."]}}